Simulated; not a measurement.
{"formula": "Ni(OH)2", "space_group": "P-3m1", "property": "magnetic ordering temperature, exchange couplings and magnons", "method": {"name": "r²SCAN+U+rVV10 (U = 2.4 eV on Ni) fit to collinear orders' energies, with a classical Monte Carlo", "program": "The DFT code and UppASD 6.0.2", "known_error": "On oxides and fluorides with a U it was mostly too low, and came within a quarter of the measured ordering temperature for 7 of 9 in our first test but only 1 of 11 in a second, where it gave 0.1 to 2 times the measured one, and it was far too high for a ferromagnetic iodide."}, "notes": ["The couplings are from the energies of collinear orders, with the relaxed crystal held. 20 runs were made, in cells of up to 20 atoms. The k-meshes have 60 to 144 points.", "The magnons are from linear spin-wave theory without anisotropy.", "The Curie–Weiss temperature is much rougher than an ordering temperature, and can have the wrong sign where couplings compete.", "A coupling's neighbours are the number of such pairs that an atom of its first site has, on average.", "With the same couplings, quantum spins S would have mean-field and Curie–Weiss temperatures (S + 1)/S times as large as these classical ones.", "With a U the couplings and magnons may still be too strong. Classical spins order too low, which can hide that in the temperature.", "The remaining notes are on the crystal's structure and ground state.", "In our tests on oxides of divalent Mn or Ni, the gap in r²SCAN with a U was mostly too narrow, by up to 1.8 eV.", "r²SCAN+U+rVV10 can choose the wrong magnetic order, or give one to a crystal that really has none."], "structure": {"cell": {"a": 3.124, "c": 4.474}, "sites": [["Ni", "1a", 0, 0, 0], ["O", "2d", "1/3", "2/3", 0.2267], ["H", "2d", "1/3", "2/3", 0.4421]], "relaxed_in": "r²SCAN+U+rVV10 (U = 2.4 eV on Ni)", "starting_structure": "a calculated one from the Materials Project"}, "values": {"neel_temperature_K": 17, "mean_field_temperature_K": 26, "curie_weiss_temperature_K": 16, "model_keeps_the_order": true, "magnon_bandwidth_meV": 11, "fastest_magnon_speed_km_per_s": 0.9, "mean_spins_with_what_they_induce_μB": {"Ni": 2.0}, "chief_couplings": [{"pair": "Ni–Ni", "distance_Å": 3.12, "neighbours": 6, "spins": "parallel", "J_meV": 1.17}, {"pair": "Ni–Ni", "distance_Å": 5.41, "neighbours": 6, "spins": "parallel", "J_meV": 0.05}, {"pair": "Ni–Ni", "distance_Å": 5.46, "neighbours": 12, "spins": "opposed", "J_meV": 0.02}, {"pair": "Ni–Ni", "distance_Å": 6.25, "neighbours": 6, "spins": "parallel", "J_meV": -0.32}, {"pair": "Ni–Ni", "distance_Å": 7.02, "neighbours": 6, "spins": "opposed", "J_meV": -0.26}, {"pair": "Ni–Ni", "distance_Å": 7.02, "neighbours": 6, "spins": "opposed", "J_meV": 0.0}]}, "measured": ["The measured magnetic order is antiferromagnetic, with ferromagnetic layers, at 2.1 K, by magnetometry (Wang et al., Nature Communications, 2020).", "The measured Néel temperature is 24.8 K, by magnetometry (Wang et al., Nature Communications, 2020).", "A real order can be non-collinear, or repeat over a longer distance than any of the few arrangements that are calculated.", "Measured: Curie-Weiss temperature 36 K (Curie-Weiss fit 90-300 K).", "Measured: Néel temperature 25.75 K.", "Measured: Néel temperature 25.75 K (CdI2 type, bulk, adiabatic calorimetry).", "Measured: Néel temperature 30 K."], "ground_state": {"method": "r²SCAN+U+rVV10", "program": "dft", "energy_above_hull_meV_per_atom": 0, "magnetic_order": "antiferromagnetic"}, "notes_on_the_results": {"notes": ["They are fitted to E = −Σ J e·e over pairs of unit vectors, so a positive J favours parallel spins. There are 7 couplings, out to 7.0 Å, which take in those of longer bonds. Of the couplings, 1 is too small to tell from none, and taken as none. The fit misses the energies by 0.00 meV per spin, where those energies span 5.8 meV per spin.", "All of one atom's couplings add up to: Ni +6.74 meV. In such a sum each counts as positive where it favours this order. In the model, parallel spins lie 1.3 meV per spin above this order, with the structure held.", "In the model this order is stable against every small turn, so no spiral, canting or other order lies lower."]}, "run_times": {"this_property": ["r²SCAN+U+rVV10 single point, 6 runs (10 atoms, spin-polarised): from 7 s to 12 s (both of those: 120 k-points) on 4 vCPUs (AMD EPYC), summing to 56 s.", "r²SCAN+U+rVV10 single point, 14 runs (20 atoms, spin-polarised): from 5 s to 9 s (both of those: 60 k-points) on 16 vCPUs (AMD EPYC), summing to 87 s.", "UppASD, classical Heisenberg Monte Carlo temperature scan with the model's ground state and spin waves (2 spins and 42 couplings per cell, supercells of some thousands of spins): 26 s on 16 vCPUs (Intel Xeon).", "Together these used 34 vCPU-minutes."]}}